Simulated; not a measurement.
{"formula": "C8H12N2NiO4S2", "space_group": "P2_1", "property": "one free layer's structure and bands, and the energy to peel it off the crystal", "method": {"name": "r²SCAN+rVV10, with HSE06 for the gap that is marked so", "program": "dft", "known_error": "Layers with moments or a Hubbard U are all but untested against measurement, and in our tests of r²SCAN+rVV10 on others its exfoliation energies lay within the wide scatter of measurements for three crystals and 35% under the one measurement for a fourth, the gaps of 11 monolayers were on average a fifth narrower than tunnelling spectra give on a substrate (which itself narrows them), and the ionisation energies of three dichalcogenides were within 0.15 eV of the usual values on a substrate, so that with the narrow gaps their affinities came out 0.4 to 0.6 eV too large, while wide-gap BN's ionisation energy was 1.5 eV too small. Those tests were all without HSE06."}, "notes": ["Energies are for each Å² that the layer has in the crystal.", "The layer's values leave out spin–orbit coupling.", "The free layer keeps the order of spins that it has within the crystal, and no other was tried.", "The shortest contact between the crystal's layers is H–H.", "The layer was relaxed with about 14 Å of vacuum between its images, keeping its symmetry, and wasn't tested for distortions or unstable vibrations. Its cell is converged to about 0.3% by its stress, with any steps made between relaxations in fixed cells.", "The space group and the ground state are the bulk crystal's, as are the sizes of the errors in the later notes, though their warnings about the method hold for the layer too.", "The remaining notes are on the crystal's structure and ground state.", "Without a U, the gap in r²SCAN+rVV10 of a compound with moments on an open d shell can be several times too narrow.", "r²SCAN+rVV10 can choose the wrong magnetic order, or give one to a crystal that really has none."], "caution": "Some of these results are doubtful; see the notes after them.", "values": {"exfoliation_energy_meV_per_Å2": 13.6, "exfoliation_energy_meV_per_atom": 14, "exfoliation_energy_without_relaxing_the_layer_meV_per_Å2": 17.4, "layer_band_gap_eV": 3.02, "layer_gap_is_direct": false, "layer_least_direct_gap_within_one_spin_eV": 3.44, "layer_valence_top_at": "Γ", "layer_conduction_bottom_at": "S", "layer_band_gap_hse06_eV": 5.13, "layer_ionisation_energy_eV": 5.17, "layer_electron_affinity_eV": 2.15, "layer_magnetic_order": "ferromagnetic", "layer_net_moment_μB_per_formula_unit": 2.0, "layer_thickness_between_outermost_nuclei_Å": 9.68, "layer_strain_when_freed_percent": {"least": -3.0, "greatest": -0.5}, "layer_spacing_in_the_crystal_Å": 9.74, "shortest_contact_between_layers_Å": 2.53}, "structure": {"free_layer": {"layer_group_in_its_standard_setting": "p2_111", "cell": {"a": 5.832, "b": 9.657, "gamma": 90.0}, "columns": ["element", "x", "y", "height_Å", "moment_within_its_sphere_μB"], "atoms": [["N", 0.7631, 0.9247, -2.703, 0.02], ["N", 0.0632, 0.5171, -1.186, 0.02], ["N", 0.9368, 0.0171, 1.186, 0.02], ["N", 0.2369, 0.4247, 2.703, 0.02], ["H", 0.3513, 0.9458, -4.842, 0.0], ["H", 0.2491, 0.8397, -3.53, 0.0], ["H", 0.7248, 0.4683, -3.53, 0.0], ["H", 0.8515, 0.302, -3.421, 0.0], ["H", 0.873, 0.9722, -3.344, 0.0], ["H", 0.5374, 0.0839, -3.225, 0.0], ["H", 0.9348, 0.7354, -3.095, 0.0], ["H", 0.679, 0.7248, -2.123, 0.0], ["H", 0.3716, 0.5868, -2.051, 0.0], ["H", 0.3466, 0.4043, -1.842, 0.0], ["H", 0.0061, 0.6172, -1.174, 0.0], ["H", 0.7201, 0.4583, -1.162, 0.0], ["H", 0.2799, 0.9583, 1.162, 0.0], ["H", 0.9939, 0.1172, 1.174, 0.0], ["H", 0.6534, 0.9043, 1.842, 0.0], ["H", 0.6284, 0.0868, 2.051, 0.0], ["H", 0.321, 0.2248, 2.123, 0.0], ["H", 0.0652, 0.2354, 3.095, 0.0], ["H", 0.4626, 0.5839, 3.225, 0.0], ["H", 0.127, 0.4723, 3.344, 0.0], ["H", 0.1485, 0.802, 3.421, 0.0], ["H", 0.2752, 0.9683, 3.53, 0.0], ["H", 0.7509, 0.3397, 3.53, 0.0], ["H", 0.6487, 0.4458, 4.842, 0.0], ["Ni", 0.8653, 0.9778, -0.787, 1.64], ["Ni", 0.1347, 0.4778, 0.787, 1.64], ["C", 0.402, 0.8861, -3.967, 0.0], ["C", 0.8688, 0.4099, -3.122, 0.0], ["C", 0.7626, 0.7766, -2.965, 0.0], ["C", 0.5279, 0.9761, -2.907, 0.0], ["C", 0.2547, 0.499, -2.1, 0.0], ["C", 0.8816, 0.4208, -1.586, 0.0], ["C", 0.3997, 0.977, -1.561, 0.0], ["C", 0.9204, 0.2815, -0.886, 0.0], ["C", 0.0796, 0.7815, 0.886, 0.0], ["C", 0.6003, 0.477, 1.561, 0.0], ["C", 0.1184, 0.9208, 1.586, 0.0], ["C", 0.7453, 0.999, 2.1, 0.0], ["C", 0.4721, 0.4761, 2.907, 0.0], ["C", 0.2374, 0.2766, 2.965, 0.0], ["C", 0.1312, 0.9099, 3.122, 0.0], ["C", 0.598, 0.3861, 3.967, 0.0], ["O", 0.1883, 0.9966, -1.642, 0.03], ["O", 0.8163, 0.179, -1.354, 0.04], ["O", 0.5155, 0.9601, -0.51, 0.04], ["O", 0.954, 0.7817, -0.147, 0.04], ["O", 0.046, 0.2817, 0.147, 0.04], ["O", 0.4845, 0.4601, 0.51, 0.04], ["O", 0.1837, 0.679, 1.354, 0.04], ["O", 0.8117, 0.4966, 1.642, 0.03], ["S", 0.6009, 0.752, -4.501, 0.0], ["S", 0.1333, 0.485, -3.785, 0.0], ["S", 0.8667, 0.985, 3.785, 0.0], ["S", 0.3991, 0.252, 4.501, 0.0]], "relaxed_in": "r²SCAN+rVV10"}, "bulk_crystal": {"cell": {"a": 5.864, "b": 9.956, "c": 9.74, "beta": 88.83}, "sites": [["N", "2a", 0.0302, 0, 0.1229], ["N", "2a", 0.2623, 0.0797, 0.7302], ["H", "2a", 0.1428, 0.2228, 0.3114], ["H", "2a", 0.0778, 0.4213, 0.8925], ["H", "2a", 0.1344, 0.27, 0.6752], ["H", "2a", 0.1553, 0.0394, 0.6603], ["H", "2a", 0.1311, 0.6981, 0.6133], ["H", "2a", 0.2053, 0.5725, 0.3912], ["H", "2a", 0.237, 0.8489, 0.2062], ["H", "2a", 0.2761, 0.5942, 0.8146], ["H", "2a", 0.362, 0.2702, 0.7938], ["H", "2a", 0.3637, 0.0119, 0.1972], ["H", "2a", 0.4185, 0.5072, 0.5005], ["H", "2a", 0.4576, 0.906, 0.7061], ["Ni", "2a", 0.1434, 0.038, 0.9271], ["C", "2a", 0.0012, 0.6532, 0.6802], ["C", "2a", 0.0703, 0.7404, 0.9161], ["C", "2a", 0.0948, 0.6182, 0.8223], ["C", "2a", 0.2062, 0.9562, 0.2172], ["C", "2a", 0.2936, 0.2219, 0.7028], ["C", "2a", 0.3863, 0.5322, 0.1481], ["C", "2a", 0.3874, 0.5688, 0.4103], ["C", "2a", 0.4856, 0.014, 0.7165], ["O", "2a", 0.064, 0.2339, 0.981], ["O", "2a", 0.1861, 0.8401, 0.8787], ["O", "2a", 0.1743, 0.5209, 0.1575], ["O", "2a", 0.4951, 0.0524, 0.9594], ["S", "2a", 0.0985, 0.9958, 0.3896], ["S", "2a", 0.4989, 0.7367, 0.4412]], "relaxed_in": "r²SCAN+rVV10", "starting_structure": "a measured one from the Crystallography Open Database"}}, "ground_state": {"method": "r²SCAN+rVV10", "program": "dft", "energy_above_hull_meV_per_atom": 196, "magnetic_order": "ferromagnetic", "kind_of_order_is_decided_in_this_method": false}, "notes_on_the_results": {"notes": ["The layer changes its shape when it's freed, with atoms moving by up to 1.8 Å.", "The edges of the layer's gap belong to opposite spins.", "Where the edges lie is less sure than the gap, since other valleys may come close.", "In HSE06, by the DFT code, at the same positions and without spin–orbit coupling, the layer's gap is 5.13 eV. The crystal's gap in HSE06 is 5.01 eV.", "The remaining notes are on the crystal's structure and ground state.", "The magnetic order is undecided, since the lowest states are too close to rank with confidence.", "The gap depends on the order: in r²SCAN+rVV10 and on the same k-points, another state, with opposed spins and no net moment, has a gap that is 0.07 eV wider."]}, "run_times": {"this_property": ["r²SCAN+rVV10 single point, 9 runs (58 atoms, spin-polarised): from 26 s to 41 s (both of those: 36 k-points) on 16 vCPUs (AMD EPYC), summing to 4.8 min.", "r²SCAN+rVV10 relaxation in a fixed cell, 6 runs (58 atoms, spin-polarised): from 65 s (12 k-points, cell with vacuum, 9 steps) to 2.8 min (36 k-points, 19 steps) on 16 vCPUs (AMD EPYC), summing to 10 min.", "r²SCAN+rVV10 single point with band energies, 2 runs (58 atoms, 12 k-points, spin-polarised, cell with vacuum): 75 s (bands at 24 k-points) and 1.8 min (bands at 35 k-points) on 16 vCPUs (AMD EPYC).", "HSE06 single point with band energies, 2 runs (58 atoms, spin-polarised): 61 s (16 k-points, bands at 1 k-point) and 82 s (6 k-points, bands at 2 k-points, cell with vacuum) on 32 vCPUs (AMD EPYC).", "Together these used 6.0 vCPU-hours."]}}